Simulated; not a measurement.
{"formula": "KSb", "space_group": "P2_1/c", "property": "relaxed structure and ground state", "method": {"name": "revPBE", "program": "dft", "in_general": "The crystal is relaxed with density functional theory in a plane-wave PAW code, using revPBE, a GGA functional, with spin. DFT starts from a learned potential's guess (PET-MAD or PET-OMat) where that lies near the starting structure, and from the starting structure too where the guess goes far. A few collinear magnetic orders are tried wherever a moment survives, and the relaxation keeps the starting symmetry unless such an order lowers it. All this is at 0 K, for perfectly ordered crystals, without zero-point energy, spin–orbit coupling, a Hubbard U or long-range dispersion forces."}, "structure": {"cell": {"a": 7.429, "b": 7.217, "c": 13.807, "beta": 114.61}, "sites": [["K", "4e", 0.2177, 0.1009, 0.3291], ["K", "4e", 0.2483, 0.6664, 0.536], ["Sb", "4e", 0.3287, 0.1677, 0.6261], ["Sb", "4e", 0.3235, 0.5985, 0.285]], "relaxed_in": "revPBE", "starting_structure": "a measured one from the Crystallography Open Database", "before_relaxation": {"space_group": "P2_1/c", "cell": {"a": 7.156, "b": 6.917, "c": 13.355, "beta": 115.17}, "sites": [["K", "4e", 0.2189, 0.101, 0.3318], ["K", "4e", 0.2395, 0.6668, 0.5317], ["Sb", "4e", 0.3191, 0.1662, 0.6231], ["Sb", "4e", 0.3222, 0.6009, 0.2865]]}}, "values": {"volume_Å3_per_atom": 42.06, "density_g_per_cm3": 3.18, "formation_energy_eV_per_atom": -0.444, "band_gap_eV": 0.66, "least_direct_gap_eV": 0.68, "magnetic_order": "none"}, "measured": ["Measured at an unlisted temperature: a = 7.156 Å, b = 6.917 Å, c = 13.355 Å and β = 115.17° (Zeitschrift für Kristallographie 155, 307, 1981; COD 8103558). The relaxed volume is 12.5% larger. In the measured cell, the relaxed fractional coordinates put every atom within 0.07 Å of its measured place."], "notes_on_the_results": {"notes": ["Relaxed KSb: space group P2_1/c, 16 atoms in the primitive cell, 42.06 Å³ per atom, 3.18 g/cm³", "Neighbours: K1 has 7 Sb at 3.64 to 4.31 Å and 3 K (1 at 3.98, 1 at 4.18 and 1 at 4.57 Å) [1 more Sb at 4.77 Å]. K2 has 7 Sb at 3.65 to 4.41 Å and 4 K at 3.98 to 4.57 Å [1 more Sb at 4.71 Å]. Sb1 has 2 Sb at 2.90 and 2.93 Å (111° apart) and 6 K at 3.64 to 4.10 Å [1 more K at 4.41 Å]. Sb2 has 2 Sb at 2.90 and 2.93 Å (114° apart) and 6 K at 3.65 to 3.81 Å [1 more K at 4.31 Å].", "Formation energy: −0.444 eV per atom, from bcc K (space group Im-3m) and rhombohedral Sb (space group R-3m).", "Magnetism: no moments survive from a start with parallel spins.", "Band gap (revPBE): 0.66 eV, indirect, from a point near k = (0.15, 0, 0.2) to a point near k = (0.26, 0, −0.05). At their nearest, the two edges' k-points lie 0.12 Å⁻¹ apart. The least direct gap is 0.68 eV, at a point near k = (0.22, 0, −0.01). Here k is in the reciprocal axes of the conventional cell."]}, "run_times": {"this_calculation": ["revPBE single point (16 atoms, 18 k-points, spin-polarised): 39 s on 4 vCPUs (Intel Xeon).", "revPBE relaxation, 2 runs (16 atoms): 7 s (60 k-points, 2 steps) and 11 s (36 k-points, 8 steps) on 16 vCPUs (AMD EPYC).", "revPBE single point with band energies, 2 runs (16 atoms, 36 k-points): 10 s (bands at 30 k-points) and 11 s (bands at 72 k-points) on 16 vCPUs (AMD EPYC).", "Together these used 13 vCPU-minutes."]}}